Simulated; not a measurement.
{"property": "adsorption energy", "adsorbate": "Htfac", "adsorbate_name": "trifluoroacetylacetone (enol)", "adsorbate_formula": "C5H5F3O2", "surface": "Ru(0001), with a full layer of H in fcc hollows", "series": ["Adsorption of the β-diketones on Ru(0001), with a full layer of H in fcc hollows, changing the end groups", "Adsorption of Htfac on Ru(0001), changing how the surface is ended"], "definition": "The energy of the slab with one adsorbate, less those of the relaxed clean slab and the free adsorbate, so that a negative one means binding. It has no zero-point, thermal or spin–orbit term.", "method": "Plane-wave PAW DFT, with a dipole correction and Gaussian smearing of 0.2 eV, extrapolated to none. r²SCAN+rVV10 relaxed the slabs at a cutoff of 570 eV with a shifted 2×2 mesh, and their energies are single points with a shifted 3×3 mesh. rev-vdW-DF2 and vdW-DF2 each relaxed the lowest structure and its references again, with no search of its own (so a looser form may be lower in it) and with the slab scaled to its own lattice, at 510 eV (570 for vdW-DF2). The free adsorbate is in a box, at Γ with 0.01 eV of smearing, relaxed from a conformer that the learned potential OrbMol chose. The DFT code's cutoffs are the middle of a smooth edge, and its single points have its search for lower electronic states. The slab's runs have no spin.", "slab": "The slab was cut from the bulk crystal, with 4 atomic layers. The lowest 2 are held at the bulk's places. Its cell has 64 Ru and 16 H, and one adsorbate on one side, which is 0.99 per nm².", "search": "The learned potential PET-MAD with D3 and another learned potential proposed poses from 240 starts and 48 further moves. DFT took a few steps in 10 trials, and went on to relax 3. The search was for the whole molecule, and didn't look for its reactions, whose products may lie much lower. Starts were put in contact, so a barrier may lie between the gas and a structure here.", "known_errors": "This sort of face wasn't checked against measurements. On others r²SCAN+rVV10 mostly bound small adsorbates too strongly, with mean errors of 23% for atoms, radicals and CO on bare metals, 31% for other molecules there and 41% on bare conducting compounds. Against the RPA on its own structures, on Cu, Ru, Mo and TiN, r²SCAN+rVV10 bound molecules more strongly by 0.42 eV on average (44%, in 38 cases), and atoms and radicals by 0.45 eV (12%, in 17). rev-vdW-DF2 did so by 21% and 13%. In 70 random cases, two searches that were at least as thorough as this one differed by over 0.05 eV in five (by up to 1.2 eV, or about 50%), and in a sixth only one of them found a minimum with the molecule whole. So a lower structure is missed in a few per cent or more. In 25 cases, 1.3 to 2 times the area moved the energy by 0.02 eV on average (1%), and 0.19 at most. On ten metallic faces two more held layers moved CO's and O's energies by 0.06 eV on average (2%), and by 0.13 at most.", "notes": ["Relaxed again without the slab, the molecule ended 0.06 eV below its first form in r²SCAN+rVV10, and the energies count from that lower one, which needn't be the lower in the other functionals."], "adsorption_energy_eV": {"r²SCAN+rVV10": -0.69, "rev-vdW-DF2": -0.54, "vdW-DF2": -0.55}, "agreement": "The 3 functionals agree on the sign. They span 0.15 eV, or 22% of r²SCAN+rVV10's value.", "in_r²SCAN+rVV10": {"geometry": {"about": "A bond here is a distance within 0.4 Å of the sum of two covalent radii, or 0.3 Å with H.", "binding": "No atom of it is within bonding distance of the surface, and it has no ordinary hydrogen bond. Within the adsorbate 1 O–H bond opened and 1 O–H bond formed.", "pair_that_comes_nearest_to_a_bond_ang": {"adsorbate H to surface Ru": 3.21}, "height_of_its_lowest_F_over_the_outermost_Ru_ang": 3.52, "largest_move_in_the_slab_but_for_H_ang": {"Ru": 0.0}, "shortest_distance_to_its_periodic_images_ang": 4.04}, "parts_of_the_energy_eV": {"straining_the_slab": 0.0, "straining_the_adsorbate": 0.01, "between_its_periodic_images_without_the_slab": -0.03, "joining_the_two_in_those_shapes": -0.67}, "rVV10's_term_within_the_whole_eV": -0.52, "bader_charges_e": {"net_on_the_adsorbate's_atoms": -0.04}, "dipole_of_the_free_adsorbate_debye": 4.2, "work_function_clean_and_covered_eV": [5.08, 4.9], "d_band_centre_of_the_clean_site_from_the_fermi_level_eV": {"Ru": -1.82}, "other_relaxed_structures": [{"binding": "No atom of it is within bonding distance of the surface, and it has no ordinary hydrogen bond.", "energy_from_the_same_zero_eV": -0.6}], "structure": {"about": "In Å, from the slab's nearest atom, with z along the outward normal.", "cell_ang": [[10.788, 0.0, 0.0], [-5.394, 9.343, 0.0], [0.0, 0.0, 28.0]], "adsorbate": ["C 1.35 0.54 2.90", "C 1.46 -0.93 2.76", "O 0.32 -1.56 2.60", "C 2.65 -1.63 2.82", "C 2.62 -3.04 2.77", "O 1.60 -3.73 2.59", "C 3.94 -3.79 3.04", "F 3.93 -5.01 2.49", "F 5.01 -3.13 2.58", "F 4.10 -3.94 4.37", "H 0.71 0.94 2.11", "H 0.86 0.77 3.85", "H 2.32 1.02 2.86", "H 3.58 -1.10 2.96", "H 0.54 -2.54 2.53"], "nearest_atoms_of_the_slab": ["H 0.00 0.00 0.00", "H 1.35 2.34 0.01", "H 1.35 -2.34 0.00", "H 2.71 -4.68 0.00", "H 4.05 -2.35 0.00", "H 5.40 -4.68 0.01", "H 2.70 0.01 0.01", "H -1.35 -2.35 0.01", "H 0.00 -4.68 0.01", "H 4.05 -7.01 0.01", "H 6.74 -2.34 0.01", "Ru 1.35 0.78 -1.03", "H 4.05 2.33 0.01", "H 5.39 0.00 0.01", "Ru 1.35 -3.90 -1.02", "Ru 0.00 -1.56 -1.03", "Ru 4.05 -3.90 -1.03", "Ru -1.35 0.78 -1.02", "Ru 2.70 -1.56 -1.02", "Ru 0.00 3.11 -1.03"]}}, "as_the_other_functionals_relaxed_it": {"rev-vdW-DF2": {"lattice_longer_by_percent": 0.5, "distance_from_its_H_to_Ru_ang": 3.22}, "vdW-DF2": {"lattice_longer_by_percent": 3.6, "distance_from_its_H_to_Ru_ang": 3.32}}, "orbital_levels_from_the_vacuum_eV": {"about": "An empty level within 1.2 eV of the vacuum is left out.", "r²SCAN+rVV10": {"free_adsorbate": {"highest_filled": -6.85, "lowest_empty": -3.05}}}, "runs_below": "They are those on the slab with its adsorbate, and any that ran out of memory. The references' had like inputs, and are left out with their warnings. The first steps were stopped after six on purpose, which the DFT code can call a failure.", "run_times": ["relaxations with a learned potential, and not DFT (95 atoms): 67 s on one shared H100.", "search for poses with the learned potential PET-MAD-S 1.6.0 and D3 (95 atoms): 1,270 s on 16 vCPUs (AMD EPYC).", "r²SCAN+rVV10 first steps from several poses in the DFT code, 3 runs (95 atoms): 581 to 3,437 s each on 8 vCPUs (AMD EPYC, Intel Xeon).", "r²SCAN+rVV10 relaxation, 3 runs (95 atoms): 419 to 1,099 s each on 8 vCPUs (AMD EPYC, Intel Xeon).", "r²SCAN+rVV10 single point, 3 runs (95 atoms): 686 to 818 s each on 8 vCPUs (Intel Xeon).", "rev-vdW-DF2 relaxation (95 atoms): 423 s on 8 vCPUs (Intel Xeon).", "rev-vdW-DF2 single point (95 atoms): 203 s on 8 vCPUs (Intel Xeon).", "vdW-DF2 relaxation (95 atoms): 409 s on 8 vCPUs (AMD EPYC).", "vdW-DF2 single point (95 atoms): 129 s on 8 vCPUs (AMD EPYC)."]}